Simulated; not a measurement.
{"formula": "MgGa2V3O8", "space_group": "C2/m", "property": "band gap", "method": {"name": "HSE06, without phonons or spin–orbit coupling", "program": "dft", "known_error": "In our tests HSE06 left no gap in two magnets that are measured to have one of about 1 eV or more."}, "notes": ["The calculation keeps the crystal's symmetry, so it could miss a gap that needs orbitals or charges to order, or atoms to pair.", "The remaining notes are on the crystal's structure and ground state.", "r²SCAN+U can choose the wrong magnetic order, or give one to a crystal that really has none."], "caution": "The crystal's structure or ground state is in some doubt; see the notes after the results.", "values": {"band_gap_eV": 0.0, "sizes_of_the_largest_moments_within_atomic_spheres_μB": {"V": 1.84}}, "structure": {"cell": {"a": 10.276, "b": 5.799, "c": 5.936, "beta": 124.58}, "sites": [["Mg", "2a", 0, 0, 0], ["Ga", "4i", 0.3736, 0, 0.1289], ["V", "2c", 0, 0, 0.5], ["V", "4f", 0.25, 0.25, 0.5], ["O", "4i", 0.2423, 0, 0.2501], ["O", "4i", 0.2465, 0, 0.7441], ["O", "8j", 0.0027, 0.2396, 0.2597]], "relaxed_in": "r²SCAN+U (U = 1 eV on V)", "starting_structure": "a guess, made by putting other elements into another crystal's structure, and relaxing or resizing it with learned potentials"}, "ground_state": {"method": "r²SCAN+U", "program": "dft", "energy_above_hull_meV_per_atom": 1, "band_gap_eV": 0.0, "magnetic_order": "antiferromagnetic"}, "notes_on_the_results": {"notes": ["The bands touch, cross or nearly do, so any gap is under 0.05 eV.", "The band edges aren't followed once the gap has closed, so how far the bands overlap or have crossed is unknown.", "The remaining notes are on the crystal's structure and ground state.", "The crystal comes out as a metal with its U, which suits insulators: a U favours moments, and an order of charges or orbitals that would open a gap can be missed."]}, "run_times": {"this_property": ["HSE06 single point with band energies (28 atoms, 64 k-points, bands at 7 k-points, spin-polarised): 22 min on 16 vCPUs (AMD EPYC).", "HSE06 single point with band energies (28 atoms, 64 k-points, bands at 7 k-points, spin-polarised): 14 min on 32 vCPUs (AMD EPYC).", "PBEsol+U single point, 2 runs (28 atoms, 15 k-points, spin-polarised): 19 to 20 s each on 4 vCPUs (AMD EPYC).", "PBEsol+U search for the lowest filling of the orbitals (28 atoms, 15 k-points, spin-polarised, light settings): 80 s on 4 vCPUs (AMD EPYC).", "Together these used 13 vCPU-hours."]}}